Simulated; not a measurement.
{"formula": "Rb3Sc2InS6", "space_group": "C2/m", "property": "refractive index and optical absorption", "method": {"name": "r²SCAN+rVV10 by independent particles, moved to HSE06's gap, without excitons, local fields, phonons or spin–orbit coupling", "program": "dft", "known_error": "In our tests on 54 crystals with direct gaps over 1.2 eV, it missed the refractive index measured below the gap by 3% on average, while Abbe numbers were about a quarter too high, and absorption near the edge was often only half the measured."}, "notes": ["The onsets share the error of HSE06's gap. In our tests on 150 semiconductors to which it gave 1 to 4 eV, HSE06 missed the measured gap by 0.3 eV on average, and was up to about 1 eV too narrow in ionic ones.", "Coordinates of k are in the reciprocal axes of the conventional cell.", "The remaining notes are on the crystal's structure and ground state.", "The gap in r²SCAN+rVV10 is typically 20 to 30% too narrow, by our tests."], "values": {"refractive_index_at_long_wavelengths": 2.28, "electronic_permittivity": 5.19, "refractive_index_at_589_nm": 2.42, "refractive_index_at_589_nm_by_polarisation": {"perpendicular to the ab plane": 2.29, "along b": 2.48, "along a": 2.48}, "birefringence_at_long_wavelengths": 0.134, "birefringence_at_589_nm": 0.192, "abbe_number": 11, "onset_of_direct_absorption_at_1_per_μm_eV": 3.21, "onset_above_band_gap_eV": 0.4, "onset_of_direct_absorption_at_10_per_μm_eV": 3.35, "direct_absorption_at_589_nm_per_μm": 0, "efficiency_of_an_ideal_solar_cell_0.5_μm_thick_by_direct_absorption_percent": 2.4}, "structure": {"cell": {"a": 6.686, "b": 11.58, "c": 7.88, "beta": 106.42}, "sites": [["Rb", "2a", 0, 0, 0], ["Rb", "4g", 0, 0.3346, 0], ["Sc", "4h", 0, 0.1668, 0.5], ["In", "2d", 0, 0.5, 0.5], ["S", "4i", 0.2241, 0, 0.6855], ["S", "8j", 0.231, 0.3311, 0.6861]], "relaxed_in": "r²SCAN+rVV10", "starting_structure": "a calculated one from the Alexandria database"}, "ground_state": {"method": "r²SCAN+rVV10", "program": "dft", "energy_above_hull_meV_per_atom": 35, "magnetic_order": "none"}, "notes_on_the_results": {"notes": ["Every transition is moved up by 0.68 eV, which makes the least direct gap 3.10 eV, as in HSE06. The band gap in HSE06 is 2.81 eV, and without phonons nothing is absorbed between the two.", "The transition across r²SCAN+rVV10's least direct gap, at a point near k = (0.28, 1, 0.24), is forbidden or nearly so: its Kane energy 2|p|²/m is under 0.01 eV. The first transition at that point whose mean Kane energy is 1 eV or more lies 0.96 eV higher.", "Some polarisation reaches 1 per μm at 3.20 eV, and at 3.36 eV all of them do, a spread of 0.16 eV. The first polarisation lies at 12° from a and the last perpendicular to the ab plane, 80° apart.", "Up to 10 eV, the mean ε₂, smoothed by 0.1 eV, has 5 peaks, of which the lowest in energy and the most prominent are 3.1 at 3.5 eV, 6.4 at 4.1 eV, 7.4 at 5.8 eV and 6.9 at 7.0 eV.", "Sunlight (AM1.5G) offers 3.1 mA/cm² above the band gap of 2.81 eV, of which a film 500 nm thick on a mirror, with no reflection at its front, absorbs 1.1 by direct transitions. With only the radiative loss of a perfect absorber with that gap, a film's efficiency would be 2.4%."]}, "run_times": {"this_property": ["HSE06 single point with band energies (12 atoms, 36 k-points, bands at 6 k-points): 18 s on 16 vCPUs (Intel Xeon).", "r²SCAN+rVV10 single point with independent-particle optics (12 atoms, 63 k-points, 113 bands, k·p interpolation between the k-points): 2.0 min on 4 vCPUs (Intel Xeon).", "r²SCAN+rVV10 single point with independent-particle optics (12 atoms, 63 k-points, 1 k-point for the optics, 32 empty bands): 51 s on 4 vCPUs (Intel Xeon).", "Together these used 16 vCPU-minutes."]}}